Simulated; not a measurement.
{"formula": "SrGaSn2", "space_group": "C2/c", "property": "Mössbauer parameters", "of": {"nucleus": "119Sn"}, "method": {"name": "r²SCAN", "program": "dft", "known_error": "In our tests its isomer shifts missed 27 measured ones by 0.12 mm/s on average, and its splittings were typically a quarter off, and too large for tin(II)."}, "notes": ["The parameters are for atoms at rest. Velocities are for the γ ray of 23.87 keV. The splitting has the sign of eQVzz, for the excited level's tabulated quadrupole moment Q of −132 mb (Stone, IAEA, INDC(NDS)-0833, 2021).", "The isomer shift is against CaSnO₃ or SnO₂, from the density at the nucleus by a straight line that is fitted to the measured shifts of 27 sites. How well it ranks similar crystals hasn't been tested.", "Spin–orbit coupling is left out, which can move the gradients at and beside Sn. In our tests it moved some heavy elements' by next to nothing, and Bi's in Bi₂Se₃ by over half.", "Where the asymmetry is near 1, the signs and Vzz's axis say little.", "The remaining notes are on the crystal's structure and ground state.", "r²SCAN puts grey tin, the reference for Sn, about 0.1 eV per atom too far below white tin, the metal (against the real difference in Mehl et al., arXiv:2010.07168). So a metal's formation energy can be about 0.1 eV too high for each Sn atom, as our fit to measured intermetallics also finds, with a wide scatter. That changes its energy above the hull only where elemental Sn is a competing phase."], "structure": {"cell": {"a": 6.256, "b": 12.781, "c": 6.288, "beta": 117.06}, "sites": [["Sr", "4e", 0, 0.134, 0.25], ["Ga", "4e", 0, 0.737, 0.25], ["Sn", "8f", 0.1553, 0.3983, 0.1281]], "relaxed_in": "r²SCAN", "starting_structure": "a calculated one from the Alexandria database"}, "values": {"sites": {"Sn": {"isomer_shift_mm_per_s": 2.32, "quadrupole_splitting_mm_per_s": -0.76, "Vzz_1e21_V_per_m2": 8.24, "asymmetry": 0.85, "Vzz_axis": "at 87° to its shortest bond (to Ga)"}}}, "ground_state": {"method": "r²SCAN", "program": "dft", "energy_above_hull_meV_per_atom": 80, "magnetic_order": "none"}, "notes_on_the_results": {"notes": ["By Löwdin's projections, Sn's valence shell holds 1.40 s and 2.58 p electrons, of which the p orbital along the axis of Vzz holds 0.78 electrons, and the two across it 0.90 each on average. These counts move charge from anions to cations, so they compare only between sites with like neighbours, and to about 0.03 electron. In our tests an imbalance of under 0.2 electron followed the gradient poorly. In a few test crystals an s electron was worth about +3.6 mm/s of shift, and a p electron −0.4."]}, "run_times": {"this_property": ["r²SCAN single point with electric field gradients, 2 runs (8 atoms): 20 s (10×10×10 k-mesh) and 42 s (13×13×13 k-mesh) on 16 vCPUs (AMD EPYC).", "r²SCAN single point (8 atoms, 480 k-points): 15 s on 16 vCPUs (AMD EPYC).", "Together these used 21 vCPU-minutes."]}}